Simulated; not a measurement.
{"formula": "Ca2Pd3CuSb4", "space_group": "P-4m2", "property": "relaxed structure and formation energy", "method": {"name": "r²SCAN", "program": "dft", "known_error": "On compounds other than oxides and halides in our tests, it missed measured formation enthalpies by 0.06 eV per atom and volumes by 1.6% on average. Its competing phases and elements may have used any of our builds. Put on one zero, their energies agreed within 0.13 meV per atom in nine of ten, but about one magnetic run in fifty ended in another state."}, "notes": ["A learned potential took the relaxation's first steps, and DFT finished it. No distortion of lower symmetry was looked for, except any that an order of spins or orbitals brings, so the crystal may be unstable against one.", "The values with spin–orbit coupling rest on a further run, with no atom moved. All the others leave it out.", "The hull is built from a list of measured and predicted phases of these elements, in the same method. Most of those were relaxed by a learned potential and then loosely by DFT, which in a few left the potential's cell as it was.", "In our tests the cohesive energies of 22 transition metals missed by 0.4 eV per atom on average, and a compound carries its elements' errors in proportion.", "The states at the Fermi level are averaged over about 0.1 eV.", "A label such as Pd1 counts that element's sites, in the structure's order.", "Our list of phases has no other structure of this formula, so none was compared."], "structure": {"cell": {"a": 4.492, "c": 11.085}, "sites": [["Ca", "2g", 0, 0.5, 0.2326], ["Pd", "1a", 0, 0, 0], ["Pd", "2g", 0, 0.5, 0.6356], ["Cu", "1b", 0.5, 0.5, 0], ["Sb", "1c", 0.5, 0.5, 0.5], ["Sb", "1d", 0, 0, 0.5], ["Sb", "2g", 0, 0.5, 0.8705]], "relaxed_in": "r²SCAN", "before_relaxation": {"source": "a calculated one from the Alexandria database", "space_group": "P-4m2", "cell": {"a": 4.512, "c": 11.25}, "sites": [["Ca", "2g", 0, 0.5, 0.2316], ["Pd", "1a", 0, 0, 0], ["Pd", "2g", 0, 0.5, 0.637], ["Cu", "1b", 0.5, 0.5, 0], ["Sb", "1c", 0.5, 0.5, 0.5], ["Sb", "1d", 0, 0, 0.5], ["Sb", "2g", 0, 0.5, 0.8702]]}}, "values": {"formation_energy_eV_per_atom": -0.67, "energy_above_hull_meV_per_atom": 43, "cohesive_energy_eV_per_atom": 3.72, "band_gap_eV": 0.0, "states_at_fermi_level_per_eV_per_atom": 0.35, "unenhanced_sommerfeld_coefficient_mJ_per_K2_per_mol_of_atoms": 0.81, "density_g_per_cm3": 7.05, "volume_Å3_per_atom": 22.36, "magnetic_order": "none", "formation_energy_with_spin_orbit_eV_per_atom": -0.665, "band_gap_with_spin_orbit_eV": 0.0, "states_at_fermi_level_with_spin_orbit_per_eV_per_atom": 0.34, "dimensions_of_bonding": 3, "is_polar": false, "nearest_neighbours_Å": {"Pd–Sb": 2.6, "Cu–Sb": 2.67, "Ca–Sb": 3.38}, "neighbours": {"Ca": "8 Sb (4 at 3.38 and 4 at 3.72 Å), 6 Pd (2 at 3.42 and 4 at 3.50 Å) and 2 Cu at 3.42 Å [1 more Sb at 4.01 Å]", "Pd1": "4 Sb at 2.67 Å, 4 Cu at 3.18 Å and 4 Ca at 3.42 Å", "Pd2": "5 Sb (1 at 2.60 and 4 at 2.70 Å) and 4 Ca at 3.50 Å", "Cu": "4 Sb at 2.67 Å, 4 Pd at 3.18 Å and 4 Ca at 3.42 Å", "Sb1 and Sb2": "4 Pd at 2.70 Å, 4 Sb at 3.18 Å and 4 Ca at 3.72 Å [distorted cuboctahedron]", "Sb3": "3 Pd (1 at 2.60 and 2 at 2.67 Å), 2 Cu at 2.67 Å and 4 Ca at 3.38 Å [1 more Ca at 4.01 Å]"}, "lowest_mixture_of_other_formulas": [{"formula": "PdSb", "space_group": "P6_3/mmc", "share_of_atoms": 0.4, "formation_energy_eV_per_atom": -0.429, "structure_is_from": "the Materials Project"}, {"formula": "CaCuSb", "space_group": "P6_3/mmc", "share_of_atoms": 0.3, "formation_energy_eV_per_atom": -0.791, "structure_is_from": "the Materials Project"}, {"formula": "CaPdSb", "space_group": "Pnma", "share_of_atoms": 0.3, "formation_energy_eV_per_atom": -1.014, "structure_is_from": "the Materials Project"}], "energy_above_that_mixture_meV_per_atom": 43}, "notes_on_the_results": {"notes": ["The formation energy is relative to fcc Ca, fcc Pd (ferromagnetic in r²SCAN, unlike the real metal; the moments lower that metal by about 10 meV per Pd atom), fcc Cu and rhombohedral Sb.", "No lower state came from starting with parallel spins."]}, "run_times": {"relaxation_and_ground_state": ["The learned potential PET-MAD, first guess at the structure, which DFT may not use (10 atoms): 17 s on 4 vCPUs (AMD EPYC).", "r²SCAN single point, 5 runs (10 atoms): from 10 s (144 k-points, light settings) to 32 s (384 k-points) on 4 vCPUs (AMD EPYC), summing to 1.8 min.", "r²SCAN relaxation (10 atoms, 192 k-points, 5 steps): 12 s on 16 vCPUs (AMD EPYC).", "r²SCAN single point with band energies (10 atoms, 196 k-points, bands at 121 k-points): 17 s on 16 vCPUs (AMD EPYC).", "r²SCAN single point with density of states (10 atoms, 147 k-points, 1,176-point k-mesh for the density of states): 16 s on 16 vCPUs (AMD EPYC).", "r²SCAN+SOC single point with density of states (10 atoms, 147 k-points, 1,176-point k-mesh for the density of states): 44 s on 16 vCPUs (AMD EPYC).", "Together these used 32 vCPU-minutes."]}}